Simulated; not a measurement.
{"formula": "KLi2RhF6", "space_group": "C2/c", "property": "orbital make-up of the electronic states", "method": {"name": "r²SCAN, with Löwdin's projections of the states", "program": "our DFT code", "known_error": "In our tests on 61 crystals, our DFT code and VASP agreed within 0.05 eV on a centre and 1 point on a share nine times in ten, but another choice of orbitals often changes a share by 10 to 60% of itself, and typically moves a centre by 0.1 eV, or by 0.3 for an early metal's d and 0.7 for a metal's p."}, "notes": ["Our DFT code projects the states on free atoms' orbitals, made orthogonal by Löwdin's method, and our own script averages over energy, so counts and shares are approximate.", "A shell's centre is the mean energy of the middle 80% of its filled states, over all its element's atoms, and its marks are the means around their 10% and 90% points. Its count includes its share of the bonds, so a formally empty shell has one too.", "What a shell has below the lowest energy that is counted, as in the 2s bands of N, O and F, is left out, so its count can be short.", "Energies are from the valence-band top, and states are counted down to −12 eV, or −17 for K 3p. A shell may have gaps between its marks, so its centre is a mean and needn't be a level. Weight in a distant band can pull a mark far out, and the centre too.", "The shares of the highest filled and the lowest empty state are means over any states that are degenerate with them. Those within 0.3 eV can differ, since a flatter band nearby can outweigh that state.", "The rest of the states lies in shells that aren't named, such as most elements' outer s, or in no orbital, as between the atoms. Most metals' empty p shells aren't projected on, so their neighbours' counts and shares take in part of that weight.", "The remaining notes are on the crystal's structure and ground state.", "In our tests on compounds of Rh, Ir, Pd, Pt or Au with oxygen or a halogen, the gap in r²SCAN was typically 30 to 50% narrower than HSE06's, which may itself be too wide."], "values": {"filled_shells": {"K 3p": {"electrons_per_atom": 6.0, "centre_eV": -12.21, "lower_mark_eV": -12.4, "upper_mark_eV": -12.1}, "Rh 4d": {"electrons_per_atom": 7.1, "centre_eV": -1.75, "lower_mark_eV": -5.9, "upper_mark_eV": 0.0}, "F 2p": {"electrons_per_atom": 5.7, "centre_eV": -4.15, "lower_mark_eV": -5.8, "upper_mark_eV": -2.8}}, "shares_within_0.3_eV_of_the_valence_band_top_percent": {"Rh 4d": 75, "F 2p": 23, "the rest": 2}, "shares_within_0.3_eV_of_the_conduction_band_bottom_percent": {"Rh 4d": 67, "F 2p": 28, "the rest": 5}, "shares_of_the_highest_filled_state_percent": {"Rh 4d": 73, "F 2p": 26, "the rest": 1}, "shares_of_the_lowest_empty_state_percent": {"Rh 4d": 68, "F 2p": 25, "the rest": 7}}, "structure": {"cell": {"a": 8.339, "b": 10.17, "c": 6.058, "beta": 91.79}, "sites": [["K", "4e", 0, 0.0833, 0.25], ["Li", "8f", 0.1462, 0.3976, 0.3334], ["Rh", "4e", 0, 0.7009, 0.25], ["F", "8f", 0.0634, 0.3056, 0.0667], ["F", "8f", 0.1433, 0.153, 0.6631], ["F", "8f", 0.1535, 0.4397, 0.67]], "relaxed_in": "r²SCAN", "starting_structure": "a calculated one from the Alexandria database"}, "ground_state": {"method": "r²SCAN", "program": "our DFT code", "energy_above_hull_meV_per_atom": 60, "magnetic_order": "none"}, "notes_on_the_results": {"notes": ["The highest energy at which K 3p holds most of the states is −12.06 eV, and the next band begins 5.75 eV above that."]}, "run_times": {"this_property": ["Our DFT code, r²SCAN single point with density of states (20 atoms, 4×4×4 k-mesh, 9×9×9 k-mesh for the density of states): 65 s on 16 vCPUs (Intel Xeon)."]}}